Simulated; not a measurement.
{"formula": "C3H5F5O2S", "space_group": "P2_1/c", "property": "spin–orbit splittings at the band edges", "method": {"name": "r²SCAN with spin–orbit coupling", "program": "dft", "known_error": "In our tests on 11 semiconductors with no atom heavier than tellurium, r²SCAN's split-off energies were typically 5% under the measured ones (in Carrier and Wei, arXiv:cond-mat/0403409), while its gaps are usually too narrow, and its spin splittings have had only one test against measurement (Sakano et al., arXiv:1205.3005)."}, "notes": ["The bands, and so the gap, were made self-consistent with spin–orbit coupling, with no atom moved.", "The crystal has an inversion, which with time reversal keeps every level twofold, so no band's spins are split.", "Coordinates of k are in the reciprocal axes of the conventional cell.", "The remaining notes are on the crystal's structure and ground state.", "In a crystal of molecules, the gap in r²SCAN+rVV10 was typically 35 to 45% narrower than by G₀W₀ in our tests."], "structure": {"cell": {"a": 5.507, "b": 12.293, "c": 9.683, "beta": 113.55}, "sites": [["C", "4e", 0.1386, 0.0656, 0.3691], ["C", "4e", 0.175, 0.2348, 0.2287], ["C", "4e", 0.2337, 0.1147, 0.2576], ["H", "4e", -0.0161, 0.2432, 0.729], ["H", "4e", 0.1278, 0.0719, 0.1511], ["H", "4e", 0.1826, 0.2408, 0.6227], ["H", "4e", 0.1335, 0.5643, 0.9734], ["H", "4e", 0.4421, 0.095, 0.2888], ["O", "4e", 0.0052, 0.6149, 0.0826], ["O", "4e", 0.2156, 0.5351, 0.9046], ["S", "4e", 0.4154, 0.1751, 0.8664], ["F", "4e", 0.2034, 0.1286, 0.928], ["F", "4e", 0.3424, 0.0767, 0.747], ["F", "4e", 0.3706, 0.5952, 0.5156], ["F", "4e", 0.3549, 0.7135, 0.6841], ["F", "4e", 0.4928, 0.7353, 0.001]], "relaxed_in": "r²SCAN+rVV10", "starting_structure": "a measured one from the Crystallography Open Database"}, "values": {"r²SCAN_gap_without_the_coupling_eV": 5.07, "r²SCAN_gap_with_the_coupling_eV": 5.07, "valence_top_at": "zone-boundary point k = (0.5, 0, 0)", "conduction_bottom_at": "Γ", "valence_spin_splitting_meV": 0, "valence_spin_splitting_coefficient_α_eV_Å": 0, "conduction_spin_splitting_meV": 0, "conduction_spin_splitting_coefficient_α_eV_Å": 0}, "ground_state": {"method": "r²SCAN+rVV10", "program": "dft", "energy_above_hull_meV_per_atom": 250, "magnetic_order": "none"}, "notes_on_the_results": {"notes": ["Without the coupling, neither edge is a threefold level that lies clear of the other bands, so no split-off energy is given.", "The remaining notes are on the crystal's structure and ground state.", "Its volume ends 12% smaller than in the measured structure from which it began. The calculation leaves out thermal and zero-point expansion."]}, "run_times": {"this_property": ["r²SCAN single point, 2 runs (64 atoms): 19 s (20 k-points) and 28 s (72 k-points) on 16 vCPUs (Intel Xeon).", "r²SCAN single point with band energies, 2 runs (64 atoms, 20 k-points): 16 s (bands at 20 k-points) and 56 s (bands at 72 k-points) on 16 vCPUs (Intel Xeon).", "r²SCAN+SOC single point with band energies (64 atoms, 20 k-points, with a search for the band edges over many further k-points): 67 s on 16 vCPUs (Intel Xeon).", "Together these used 50 vCPU-minutes."]}}